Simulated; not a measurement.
{"formula": "Y0.25Gd0.75TiO3", "space_group": "Pnma", "property": "random alloy", "of": {"alloy": "Y1-xGdxTiO3", "x": 0.75}, "method": {"name": "r²SCAN+U (U = 1.4 eV on Ti) on a special quasirandom cell of 80 atoms, at 0 K and without the entropy of mixing; the gap is HSE06's without spin–orbit coupling, from that cell's highest filled level to its lowest empty one", "program": "The DFT code, and icet 4.0 for the arrangement", "known_error": "In our tests on seven magnetic oxides of Ti or V, HSE06's gap was 0.9 to 2.2 eV wider than the measured one."}, "notes": ["The gap is that of one small arrangement, whose outermost levels may lie on a few atoms, so it can differ in a larger cell.", "In our tests two codes' mixing energies differed by up to 1.3 meV per atom, which here would be 0.03 eV in the interaction parameter.", "HSE06 can hold up the moments of an open d shell, and open a false gap in a compound that is really a metal, or make a real gap far too wide.", "r²SCAN+U can choose the wrong magnetic order for an end member, or give one to a crystal that really has none.", "The cell holds only 4 Y atoms, so it is a rough stand-in for a random alloy.", "The distances are means over each shared site's 8 nearest atoms."], "caution": "Some of these results are doubtful; see the notes after them.", "values": {"band_gap_eV": 2.09, "mixing_energy_meV_per_atom": 0.5, "interaction_parameter_eV_per_shared_site": 0.012, "formation_energy_eV_per_atom": -3.56, "net_spin_moment_μB_per_atom": 0.85, "mean_sizes_of_spin_moments_in_atomic_spheres_μB": {"Gd": 6.82, "Ti": 0.67}, "density_g_per_cm3": 6.64, "volume_Å3_per_atom": 11.8, "volume_above_vegards_law_percent": 0.0, "mean_nearest_neighbour_distances_Å": {"Y–O": 2.44, "Gd–O": 2.47}}, "structure": {"cell": {"a": 5.744, "b": 7.645, "c": 5.374}, "sites": [[{"Y": 0.25, "Gd": 0.75}, "4c", 0.0738, 0.25, 0.4774], ["Ti", "4a", 0, 0, 0], ["O", "4c", 0.462, 0.25, 0.6181], ["O", "8d", 0.1915, 0.556, 0.6924]], "relaxed_in": "r²SCAN+U", "starting_structure": "one between the relaxed YTiO3 and GdTiO3, both begun in the structure of YTiO3, which is a measured one from the Crystallography Open Database"}, "ground_state": {"method": "r²SCAN+U", "program": "dft", "energy_above_hull_meV_per_atom": 0}, "notes_on_the_results": {"notes": ["The cell's spins were started in the ferrimagnetic order that was found for GdTiO3, but any on Y as they lie in YTiO3, with its ions' orbitals filled as in the end members. No other start was tried, so a lower state may exist, and a real alloy's spins may be disordered. The mixing energy is taken from each end member's own lowest state, which for YTiO3 is ferromagnetic.", "Of its spins, 16 of the 16 on Ti ended against the net moment, and none had turned over.", "A U can give moments to a compound with one d electron that really has none, as it does the metal SrVO₃, and VO₂, whose ions really pair. An end member here has similarly small moments, so the alloy's values may share that doubt.", "The structure is the supercell's average, in YTiO3's symmetry, and the atoms lie up to 0.04 Å from its sites. A learned potential took the relaxation's first steps, and DFT finished it.", "The formation energy is relative to ferromagnetic hcp Gd, hcp Y (ferromagnetic in r²SCAN, unlike the real metal; the moments lower that metal by about 40 meV per Y atom), Ti's fitted energy and O₂'s fitted energy."]}, "run_times": {"this_property": ["r²SCAN+U single point, 13 runs (spin-polarised): from 8 s (20 atoms, 36 k-points) to 36 s (20 atoms, 180 k-points) on 16 vCPUs, summing to 4.3 min.", "r²SCAN+U single point, 18 runs: from 7 s (20 atoms, 24 k-points, spin-polarised, light settings) to 7.1 min (40 atoms, 100 k-points, spin-polarised) on 4 vCPUs, summing to 15 min.", "r²SCAN+U search for the lowest filling of the orbitals, 4 runs (20 atoms, 18 k-points, spin-polarised, light settings): 13 s to 2.2 min each on 4 vCPUs, summing to 4.0 min.", "r²SCAN+U relaxation (20 atoms, 90 k-points, spin-polarised, 8 steps): 5 s on one H100 GPU.", "r²SCAN+U single point with band energies, 2 runs (20 atoms, 200 k-points, spin-polarised): 33 s (bands at 15 k-points) and 73 s (bands at 72 k-points) on 4 vCPUs.", "r²SCAN+U single point with band energies (20 atoms, 200 k-points, bands at 10 k-points, spin-polarised): 16 s on 16 vCPUs (Intel Xeon).", "The learned potential PET-OMat, first guess at the structure, which DFT may not use (20 atoms): 11 s on 4 vCPUs (AMD EPYC).", "r²SCAN+U single point, 26 runs (20 atoms, spin-polarised): from 13 s to 34 s (both of those: 36 k-points, light settings) on 4 vCPUs, summing to 9.7 min.", "r²SCAN+U single point, 20 runs (spin-polarised): from 9 s (20 atoms, 36 k-points, light settings) to 5.2 min (80 atoms, 48 k-points) on 16 vCPUs (AMD EPYC), summing to 9.6 min.", "r²SCAN+U relaxation, 3 runs (spin-polarised): from 14 s (20 atoms, 36 k-points, 6 steps) to 7.5 min (80 atoms, 3×3×3 k-mesh, 6 steps) on 16 vCPUs (AMD EPYC), summing to 8.2 min.", "r²SCAN+U single point with band energies, 5 runs (spin-polarised): from 14 s (20 atoms, 180 k-points, bands at 10 k-points) to 8.2 min (80 atoms, 48 k-points, bands at 29 k-points) on 16 vCPUs (AMD EPYC), summing to 17 min.", "The learned potential PET-OMat, relaxations of the shaken end members, with the choice of their supercell (80 atoms): 48 s on 4 vCPUs (AMD EPYC).", "icet and the learned potential PET-OMat, search for a special quasirandom structure, and its relaxation to start DFT from (80 atoms): 41 s on 4 vCPUs (AMD EPYC).", "HSE06 single point with band energies (80 atoms, 8 k-points, bands at 2 k-points, spin-polarised): 4.9 min on 32 vCPUs (AMD EPYC).", "Together these used 15 vCPU-hours and 5 s of an H100.", "Its runs, timed or not, include those on its pure end members."]}}